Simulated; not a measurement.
{"series": "Core levels after a step on Si₀.₅Ge₀.₅(100)-(2×1), with one H on each dimer atom: MCl₃ binds at Si–H and loses Cl as HCl", "what_changes": "the central atom M", "about": "These values are gathered from the members' own records, and the series may have further members that aren't given here. A pair of members is compared in the methods that have both. The methods disagree on it if two put it in opposite orders, each by more than any stated margin, and it's otherwise too close to tell if one is within that margin. Signs are counted likewise. A percentage is null where the mean size is within the margin. Agreement between methods doesn't show that they're right.", "quantities": [{"quantity": "Cl 2p3/2 binding energy from the clean face's vacuum level, in eV", "methods_and_checks": ["Plane-wave PAW DFT in VASP 6.6.1, as the difference of total energies with and without a core hole, corrected on a surface for the hole's periodic images. Each functional takes the same structure, which r²SCAN+rVV10 in our DFT code relaxed, mostly from a learned potential's proposal. Each element's binding energies are tied to one measured line, so the functionals' agreement on their size shows little, and it's their changes between members that test them. The runs have a frozen core, and on our test molecules r²SCAN's 2p shifts of Al, Si, P and S were on average 6 to 7% larger than all-electron PySCF's, by up to 0.6 eV, and some metals' were off by as large a share or more. A small shift whose initial- and final-state parts nearly cancel can be off by a larger one. A member with unlike atoms of an element gives the sort that its note names. Unless the quantity names an element, that atom can be of another element from one member to the next, as the one that binds comes first. Outside metals each face has its own zero, its vacuum level, so a change of binding energy between faces includes that of their potentials, and spectra wouldn't show it as it stands. Members can differ in their site and coverage, and their own records have the known errors."], "members": [{"member": "Al (monomer)", "note": "2p3/2 of Cl in AlCl2, bonded to Al; its sort is unchecked against measurements", "r²SCAN": 204.2, "HSE06": 204.17, "PBEsol": 204.14}, {"member": "B", "note": "2p3/2 of Cl in BCl2, bonded to B; its sort is unchecked against measurements", "r²SCAN": 204.61, "HSE06": 204.64, "PBEsol": 204.55}], "agreement": {"margin": 0.1, "all methods": {"on_each_member's_sign": {"agree": 2, "disagree": 0}, "on_each_pair's_order": {"agree": 1, "disagree": 0}}, "HSE06 against r²SCAN": {"on_each_member's_sign": {"agree": 2, "disagree": 0}, "on_each_pair's_order": {"agree": 1, "disagree": 0}, "mean_difference": 0.0, "mean_absolute_difference_as_percent_of_the_mean_size": 0.0, "mean_absolute_difference_in_changes_between_members_as_percent_of_their_mean_size": 14.6}, "PBEsol against r²SCAN": {"on_each_member's_sign": {"agree": 2, "disagree": 0}, "on_each_pair's_order": {"agree": 1, "disagree": 0}, "mean_difference": -0.06, "mean_absolute_difference_as_percent_of_the_mean_size": 0.0, "mean_absolute_difference_in_changes_between_members_as_percent_of_their_mean_size": 0.0}}}, {"quantity": "shift from the substrate's own line, of a surface atom that the species has changed, in eV", "methods_and_checks": ["Plane-wave PAW DFT in VASP 6.6.1, as the difference of total energies with and without a core hole, corrected on a surface for the hole's periodic images. Each functional takes the same structure, which r²SCAN+rVV10 in our DFT code relaxed, mostly from a learned potential's proposal. Each element's binding energies are tied to one measured line, so the functionals' agreement on their size shows little, and it's their changes between members that test them. The runs have a frozen core, and on our test molecules r²SCAN's 2p shifts of Al, Si, P and S were on average 6 to 7% larger than all-electron PySCF's, by up to 0.6 eV, and some metals' were off by as large a share or more. A small shift whose initial- and final-state parts nearly cancel can be off by a larger one. A member with unlike atoms of an element gives the sort that its note names. Unless the quantity names an element, that atom can be of another element from one member to the next, as the one that binds comes first. Outside metals each face has its own zero, its vacuum level, so a change of binding energy between faces includes that of their potentials, and spectra wouldn't show it as it stands. Members can differ in their site and coverage, and their own records have the known errors."], "members": [{"member": "Al (monomer)", "note": "2p3/2 of surface Si bonded to 2 Si and Ge, and to Al of the species; its sort is unchecked against measurements", "r²SCAN": -0.09, "HSE06": -0.05, "PBEsol": -0.06}, {"member": "B", "note": "2p3/2 of surface Si bonded to 3 Ge, and to B of the species; its sort is unchecked against measurements", "r²SCAN": -0.03, "HSE06": -0.01, "PBEsol": -0.04}], "agreement": {"margin": 0.1, "all methods": {"on_each_member's_sign": {"agree": 0, "disagree": 0, "too_close_to_tell": 2}, "on_each_pair's_order": {"agree": 0, "disagree": 0, "too_close_to_tell": 1}}, "HSE06 against r²SCAN": {"on_each_member's_sign": {"agree": 0, "disagree": 0, "too_close_to_tell": 2}, "on_each_pair's_order": {"agree": 0, "disagree": 0, "too_close_to_tell": 1}, "mean_difference": 0.03, "mean_absolute_difference_as_percent_of_the_mean_size": null, "mean_absolute_difference_in_changes_between_members_as_percent_of_their_mean_size": null}, "PBEsol against r²SCAN": {"on_each_member's_sign": {"agree": 0, "disagree": 0, "too_close_to_tell": 2}, "on_each_pair's_order": {"agree": 0, "disagree": 0, "too_close_to_tell": 1}, "mean_difference": 0.01, "mean_absolute_difference_as_percent_of_the_mean_size": null, "mean_absolute_difference_in_changes_between_members_as_percent_of_their_mean_size": null}}}]}